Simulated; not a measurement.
{"fragment": "H", "formula": "H", "covered_by": "Cl*, 7 in the cell, or 6.9 a nm²", "face": "RhAl(110)", "about": "Part of a network of reactions for the thermal atomic layer deposition of RhAl on itself. The slab was cut from the crystal at rev-vdW-DF2's lattice (a = 2.990 Å), and is 6.4 Å thick, with its lowest 50% of atoms held and Al and Rh outermost. In rev-vdW-DF2 it had the lowest surface energy of 8 endings of 5 low-index faces that aren't polar, each in its smallest cell, at chemical potentials midway between those of the film's equilibria with its two neighbouring solids. In rev-vdW-DF2's tests of this slab with Cl, CO and an adatom, a finer k-mesh than the energies' moved an energy of adsorption by up to 0.04 eV (2.3%), a wider cell (where the site was the same) by 0.009 eV (0.5%), and more held layers by 0.06 eV (3.7%), where the percentages are of those energies' mean size.", "method": "Plane-wave PAW DFT in our DFT code. rev-vdW-DF2 made the structures and vibrations, from starts that learned potentials proposed, and r²SCAN+rVV10, optB88-vdW and RPBE are single points on those structures. optB88-vdW is close kin to rev-vdW-DF2, so their agreement shows little. RPBE has no dispersion, so it binds large fragments too weakly, to the slab and to each other. A star marks what is adsorbed. Energies are electronic, with no zero-point energy unless they say so. PET-MAD ran with D3 dispersion. The slab is Al32Rh32, with its lowest 32 atoms held, in a cell of 1.01 nm² by 22.5 Å, with a dipole correction. Its k-mesh is 2×2 shifted for structures and 3×3 for energies, which are extrapolated from a Gaussian smearing of 0.2 eV. Each energy had a search for lower electronic states. rev-vdW-DF2's also tested for a magnet, and the other methods have spin only where it found one. In a bond or a structure the slab's atoms are marked (s) and the layer's (l), and z is from the slab's highest atom under the layer alone. Atoms count as bonded within 1.22 times the sum of their covalent radii plus 0.1 Å, and hollows of different stacking aren't told apart. Wavenumbers are with the slab held still, so by the reduced mass the stretch of a bond to one of its atoms is too low, by up to about half where that atom is much the lighter. The layer is held still too, so the stretch of a heavy atom's bond to one of its light atoms can be several times too low. The layer's copies are spectators, and whatever the equation names is added to them. Every structure has that same count, which stay whole on the slab but are arranged anew, and its energy is taken against the layer alone, as its own search arranged it, which needn't be the lowest way. What is added can squeeze the spectators into the rest of a small cell, which can cost more than on a wide face at this coverage. Only a metal atom that is added, bare or in a complex, may bond to spectators, and not if one of its ligands is their like. Any other bond to one counts as another species, and so as another step. Whether such a layer would form, or last at a process's temperature, isn't tested here.", "the_layer_alone_in_rev-vdW-DF2": {"copies_by_their_bonds": {"Cl to 1 Al and 1 Rh": 4, "Cl to 2 Al and 1 Rh": 2, "Cl to 1 Al and 2 Rh": 1}}, "known_errors": ["Against 9 binding energies of H, O and small molecules on Ru, Rh and Ir, derived from measurements, the mean absolute error was 0.33 eV (29% of the mean size) in rev-vdW-DF2, 0.49 (43%) in r²SCAN+rVV10, 0.33 (29%) in optB88-vdW and 0.29 (25%) in RPBE. In rev-vdW-DF2, all of them were too strong. RPBE's error is mostly that of NH₃ and two alkanes, which it binds too weakly or not at all. In rev-vdW-DF2, 7 differences between them of over 0.2 eV (0.61 on average) were 25% off, and 100% had the right sign. So rev-vdW-DF2 missed our pass mark (0.2 eV and 25%, with differences under 50% off and 85% right in sign). Trends between faces are barely tested. No measured case had a halogen, a precursor or a large ligand, or was on Mo or a compound.", "That check is of clean faces. Among spectators only two values were checked, water's binding among O on Ru and CO's barrier to burning among O on Rh (with 0.44 of a layer, against the measured 0.5), and the mean absolute error was 0.18 eV (20% of the mean size) in rev-vdW-DF2, 0.33 (37%) in r²SCAN+rVV10, 0.18 (21%) in optB88-vdW and 0.27 (30%) in RPBE. These are too few for a pass.", "A lower arrangement may exist. A fragment that is no step's reactant has seldom had such a start.", "Of 161 random states and tops on covered faces, a search twice as long from another seed found one lower by over 0.1 eV for 29 (18%), by 1.12 eV at most, and only a higher one for 25. It found one for 1 of the 2 that had none.", "In 14 random cases with no spin in the narrower cells, VASP's r²SCAN+rVV10 gave the saddles' heights over their two ends within 0.008 eV of this program's on average (1.0% of their mean size), and 0.04 eV at worst."], "search": "The learned potential PET-MAD relaxed 72 starts, and then 32 changes to the lowest. Some were set aside, as it bonded to a spectator (4 starts); a spectator rose out of contact with the slab (1 start). Another learned potential relaxed the lowest again. DFT relaxed 5 of the proposed structures.", "reaction": "0.5 H2(g) → H*", "its_energy_eV": {"covered": {"rev-vdW-DF2": -0.31, "r²SCAN+rVV10": -0.46, "optB88-vdW": -0.25, "RPBE": -0.18, "range": "0.28 eV, 93% of their mean size (0.21 eV without RPBE)", "signs": "agree"}, "clean": {"rev-vdW-DF2": -0.49, "r²SCAN+rVV10": -0.6, "optB88-vdW": -0.43, "RPBE": -0.37}}, "rise_from_the_clean_face_eV": {"rev-vdW-DF2": 0.19, "r²SCAN+rVV10": 0.15, "optB88-vdW": 0.19, "RPBE": 0.18, "range": "0.04 eV, 23% of their mean size (0.04 eV without RPBE)", "signs": "agree"}, "in_rev-vdW-DF2": {"bonded": "H to 1 Al and 2 Rh", "bonded_on_the_clean_face": "H to 1 Al and 2 Rh", "bonds_to_the_slab_Å": {"H1–Rh(s)": [1.8, 1.81], "H1–Al(s)": [1.91]}, "bader_charge_e": -0.32, "work_function_eV": {"the_layer_alone": 5.66, "with_it": 5.67}, "wavenumbers_cm-1": "757 1066 1109", "to_the_nearest_spectators_Å": ["H1–Cl(l) 3.00", "H1–Cl(l) 3.06", "H1–Cl(l) 3.32"], "structure_Å": "H1 0.00 0.00 0.66; Al(s) -1.46 0.98 -0.10; Rh(s) -0.59 -1.47 -0.22; Rh(s) 1.17 0.99 -0.28; Cl(l) 0.04 -2.74 1.90; Cl(l) -1.55 2.37 1.80; Cl(l) 2.66 1.67 1.73"}, "run_times": ["a search for a fragment's layers with the learned potential PET-MAD (80 atoms): 2,173 s on 16 vCPUs (AMD EPYC).", "anneals by molecular dynamics, and relaxations with a learned potential, and not DFT (71 atoms): 98 s on one shared H100.", "relaxations with a learned potential, and not DFT, 2 runs (71 to 72 atoms): 1 to 2 s each on one shared H100.", "rev-vdW-DF2 relaxation of a slab in our DFT code, 9 runs (71 to 72 atoms): 30 to 198 s each on 16 vCPUs (AMD EPYC, Intel Xeon).", "rev-vdW-DF2 single point on a slab in our DFT code, with a search for lower electronic states, 3 runs (71 to 72 atoms): 10 to 641 s each on 16 vCPUs (AMD EPYC, Intel Xeon).", "a search for a fragment's poses with the learned potential PET-MAD (65 atoms): 48 s on 16 vCPUs (Intel Xeon).", "a search for a fragment's poses among spectators with the learned potential PET-MAD (72 atoms): 182 s on 16 vCPUs (AMD EPYC).", "r²SCAN+rVV10 single point on a slab in our DFT code, with a search for lower electronic states, 2 runs (71 to 72 atoms): 86 to 119 s each on 16 vCPUs (AMD EPYC).", "optB88-vdW single point on a slab in our DFT code, with a search for lower electronic states, 2 runs (71 to 72 atoms): 28 to 37 s each on 16 vCPUs (AMD EPYC).", "RPBE single point on a slab in our DFT code, with a search for lower electronic states, 2 runs (71 to 72 atoms): 30 to 39 s each on 16 vCPUs (AMD EPYC, Intel Xeon).", "rev-vdW-DF2 force constants of an adsorbate by finite differences in our DFT code (72 atoms): 191 s on 16 vCPUs (Intel Xeon)."]}